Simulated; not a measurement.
{"formula": "Ba2LaS3", "space_group": "P-3m1", "property": "plasma frequency and Fermi velocity", "method": {"name": "r²SCAN+rVV10", "program": "The DFT code and BoltzTraP2 26.3.1", "known_error": "In our tests on 28 metals, its plasma frequencies missed the measured ones by 13% in the median and were mostly too high, most of all in the magnets Fe and FeSn, at 1.7 and 2.6 times the measured."}, "notes": ["BoltzTraP2 interpolated the bands from 303 irreducible k-points. The sums over the Fermi surface are at 300 K, without spin–orbit coupling. The plasma frequency is Drude's, unscreened. All electrons are taken to have one mean free path λ, which isn't calculated. Correlations that make electrons heavier are left out."], "values": {"plasma_frequency_eV": 2.86, "rms_fermi_velocity_1e5_m_per_s": 5.73, "resistivity_times_mean_free_path_1e-16_ohm_m2": 35.0, "lowest_plasma_frequency_eV": 1.55, "highest_plasma_frequency_eV": 3.33, "resistivity_times_mean_free_path_along_best_axis_1e-16_ohm_m2": 26.1, "resistivity_times_mean_free_path_along_worst_axis_1e-16_ohm_m2": 111}, "structure": {"cell": {"a": 4.338, "c": 10.894}, "sites": [["Ba", "2d", "1/3", "2/3", 0.3277], ["La", "1a", 0, 0, 0], ["S", "1b", 0, 0, 0.5], ["S", "2d", "1/3", "2/3", 0.8532]], "relaxed_in": "r²SCAN+rVV10", "starting_structure": "a calculated one from the Open Quantum Materials Database"}, "ground_state": {"method": "r²SCAN+rVV10", "program": "dft", "energy_above_hull_meV_per_atom": 29, "magnetic_order": "none"}, "notes_on_the_results": {"notes": ["The plasma frequency is 3.33 eV in the ab plane and 1.55 along c, with a root mean square of 2.86. On their own k-mesh, these sums have 0.28 states per eV and atom at the Fermi level.", "The resistivity times λ is 26.1 × 10⁻¹⁶ Ω m² in the ab plane and 111 along c, with a harmonic mean of 35.0."]}, "run_times": {"this_property": ["r²SCAN+rVV10 single point with band energies (6 atoms, 243 k-points, bands at 60 k-points): 12 s on 4 vCPUs (AMD EPYC).", "r²SCAN+rVV10 single point with band energies, 4 runs (6 atoms, 243 k-points): from 6 s (bands at 303 k-points) to 10 s (bands at 320 k-points) on 16 vCPUs (AMD EPYC), summing to 32 s.", "BoltzTraP2, band interpolation and Boltzmann transport, 3 runs (6 atoms, 2 bands): from 3 s (60 irreducible k-points) to 3 s (303 irreducible k-points) on 4 vCPUs (AMD EPYC), summing to 9 s.", "Together these used 9.9 vCPU-minutes."]}}